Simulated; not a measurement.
{"formula": "Zr3CoIn", "space_group": "C2/m", "property": "relaxed structure and formation energy", "method": {"name": "r²SCAN", "program": "dft", "known_error": "On magnetic metals in our tests, it missed measured formation enthalpies by 0.08 eV per atom and volumes by 2% on average. Its competing phases and elements may have used any of our builds. Put on one zero, their energies agreed within 0.13 meV per atom in nine of ten, but about one magnetic run in fifty ended in another state."}, "notes": ["A learned potential took the relaxation's first steps, and DFT finished it. No distortion of lower symmetry was looked for, except any that an order of spins or orbitals brings, so the crystal may be unstable against one.", "The hull is built from a list of measured and predicted phases of these elements, in the same method. Most of those were relaxed by a learned potential and then loosely by DFT, which in a few left the potential's cell as it was.", "In our tests the cohesive energies of 22 transition metals missed by 0.4 eV per atom on average, and a compound carries its elements' errors in proportion.", "The states at the Fermi level are averaged over about 0.1 eV.", "A label such as Zr1 counts that element's sites, in the structure's order.", "The formation energy is relative to ω-Zr (lower in r²SCAN than its usual form), ferromagnetic fcc Co (lower in r²SCAN than its usual form) and tetragonal In.", "Our list of phases has no other structure of this formula, so none was compared.", "r²SCAN puts the magnetic metals Cr, Fe and Co too low in energy beside many of their compounds, so one that has been made can seem unstable, most of all where that element is among its competing phases. In our tests, the formation energies of CoSb, Co₂P, Zr₂Co, HfCo₂, FeGe, FeSi and Cr₃Si lay about 0.1 to 0.2 eV per atom above measured ones, but those of Pt's alloys with Cr or Fe (CrPt₃, FePt, FePt₃ and Fe₃Pt) lay about as far below.", "r²SCAN can give a metal moments that are too large, or that the real one lacks, and can choose the wrong order."], "caution": "Some of these results are doubtful; see the notes after them.", "structure": {"cell": {"a": 11.138, "b": 3.312, "c": 11.375, "beta": 103.15}, "sites": [["Zr", "4i", 0.006, 0, 0.3193], ["Zr", "4i", 0.2856, 0, 0.7574], ["Zr", "4i", 0.3826, 0, 0.0753], ["Co", "4i", 0.0854, 0, 0.094], ["In", "4i", 0.3503, 0, 0.4673]], "relaxed_in": "r²SCAN", "before_relaxation": {"source": "a calculated one from the Alexandria database", "space_group": "C2/m", "cell": {"a": 11.029, "b": 3.369, "c": 11.308, "beta": 103.01}, "sites": [["Zr", "4i", 0.0089, 0, 0.3173], ["Zr", "4i", 0.2838, 0, 0.7601], ["Zr", "4i", 0.383, 0, 0.0756], ["Co", "4i", 0.0894, 0, 0.0917], ["In", "4i", 0.3504, 0, 0.4649]]}}, "values": {"formation_energy_eV_per_atom": -0.224, "energy_above_hull_meV_per_atom": 113, "cohesive_energy_eV_per_atom": 5.06, "band_gap_eV": 0.0, "states_at_fermi_level_per_eV_per_atom": 0.72, "unenhanced_sommerfeld_coefficient_mJ_per_K2_per_mol_of_atoms": 1.7, "density_g_per_cm3": 7.27, "volume_Å3_per_atom": 20.43, "magnetic_order": "antiferromagnetic", "kind_of_order_is_decided_in_this_method": false, "net_moment_μB_per_formula_unit": 0.0, "dimensions_of_bonding": 3, "is_polar": false, "nearest_neighbours_Å": {"Co–Co": 2.52, "Zr–Co": 2.56, "In–In": 3.01}, "neighbours": {"Zr1": "1 Co at 2.90 Å, 4 In (2 at 3.07 and 2 at 3.15 Å) and 7 Zr at 3.13 to 3.31 Å [anticuboctahedron]", "Zr2": "2 Co at 2.56 Å (81° apart), 3 In (2 at 3.13 and 1 at 3.53 Å) and 8 Zr at 3.13 to 3.53 Å", "Zr3": "5 Co (2 at 2.63, 2 at 2.77 and 1 at 3.36 Å) and 10 Zr at 3.26 to 3.53 Å", "Co": "1 Co at 2.52 Å and 8 Zr (7 at 2.56 to 2.90 and 1 at 3.36 Å) [2 more Co at 3.31 Å]", "In": "5 In (2 at 3.01, 1 at 3.25 and 2 at 3.31 Å) and 7 Zr (6 at 3.07 to 3.15 and 1 at 3.53 Å)"}, "lowest_mixture_of_other_formulas": [{"formula": "ZrCo", "space_group": "Pm-3m", "share_of_atoms": 0.4, "formation_energy_eV_per_atom": -0.318, "structure_is_from": "the Materials Project"}, {"formula": "Zr5In3", "space_group": "I4/mcm", "share_of_atoms": 0.4, "formation_energy_eV_per_atom": -0.375, "structure_is_by_analogy": true}, {"formula": "Zr3In", "space_group": "Pm-3m", "share_of_atoms": 0.2, "formation_energy_eV_per_atom": -0.298, "structure_is_from": "the Materials Project"}], "energy_above_that_mixture_meV_per_atom": 113}, "notes_on_the_results": {"notes": ["The magnetic order is undecided, since the lowest states are too close to rank with confidence."]}, "run_times": {"relaxation_and_ground_state": ["The learned potential PET-OMat, first guess at the structure, which DFT may not use (10 atoms): 7 s on 4 vCPUs (Intel Xeon).", "r²SCAN single point, 2 runs (10 atoms): 23 s (192 k-points, light settings) and 48 s (48 k-points, spin-polarised) on 4 vCPUs (Intel Xeon).", "r²SCAN single point, 14 runs: from 13 s (10 atoms, 192 k-points, spin-polarised, light settings) to 6.5 min (20 atoms, 320 k-points, spin-polarised) on 16 vCPUs, summing to 14 min.", "r²SCAN relaxation, 5 runs: from 32 s (10 atoms, 225 k-points, 7 steps) to 3.2 min (20 atoms, 120 k-points, spin-polarised, 7 steps) on 16 vCPUs (Intel Xeon), summing to 9.7 min.", "r²SCAN single point (20 atoms, 96 k-points, spin-polarised, light settings): 2.3 min on 16 vCPUs (AMD EPYC).", "r²SCAN single point with band energies (20 atoms, 320 k-points, bands at 138 k-points, spin-polarised): 88 s on 16 vCPUs (AMD EPYC).", "Together these used 7.3 vCPU-hours."]}}